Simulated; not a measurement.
{"material": "amorphous Al₀.₈Nd₀.₂O₁.₅ on 4H-SiC", "family": "amorphous insulators on GaN and silicon carbide", "design": {"channel": "4H-SiC", "host": "Al", "guest": "Nd", "share": 0.2, "nitrogen": 0}, "what": "one cell of amorphous Al₀.₈Nd₀.₂O₁.₅", "formula": "Al37Nd9O69", "method": "Quenched from the melt with the learned potential PET-MAD, which also gave the vibrations, and relaxed with its cell in r²SCAN (our DFT code). The gap with vibrations is from one snapshot, so its difference from the gap at rest is noisy. A gap is at Γ. It passes over one filled level for every 20 anions, and up to as many empty ones that are spread over fewer than ten atoms. Our DFT code is version 0.2.0, and VASP is version 6.6.1, in our patched build r10. PET-MAD gives forces in two ways, as the gradient of its energy and by a quicker direct prediction, which needn't agree with it. This cell was quenched with the gradient, and the glasses in the method's own check against measurements with the direct forces. The optical permittivity is from r²SCAN in VASP.", "check_against_measurements": {"summary": "Barriers for holes were compared with 18 photoemission values from three groups, mostly of simple oxides on GaN. A change of insulator within one group's values was 0.63 eV off, against 1.03 eV for predicting no change, but among the metal oxides alone it was hardly better than predicting no change. Barriers for electrons failed the same check (1.6 eV off, no better than no change), and oxynitrides, the interface's own dipole and the other properties are unchecked.", "properties": {"barrier for holes": {"bar": "missed, with an error in a change of 0.63 eV, where 0.5 was allowed and predicting no change gives 1.03", "least_change_taken_as_resolved": "0.65 eV"}}, "failed": {"barrier for electrons": "an error in a change of 1.63 eV, against a bar of 0.50 and 1.60 for predicting no change"}}, "known_limit": "Against 12 measured cases on GaN and SiC, ten of this method's conduction edges were within about 0.8 eV, as often high as low. MgO's was about 3 eV too low, and that of an oxide of Al and Ti 1.5 eV too high. So a change in the barrier for electrons between insulators was no better than predicting none. Where our DFT code holds a lanthanide's 4f shell in the core, it uses pslibrary's PAW files with an added f projector. That projector was set by agreement with VASP, so a repeat in VASP isn't wholly independent.", "caveats": ["The learned potential treated Nd as La. DFT has Nd with its 4f shell in the core, so the edges leave out any 4f levels.", "By our own rule, a cell is partly crystallised if its cations' strongest Bragg peak is over half a perfect crystal's. Glassy ones have 0.15 to 0.4 of it, and some lie between.", "The hybrid's gaps of these glasses can miss those of real films by about 2 eV either way. Silica's is 9.9 eV against a measured 8.9 (Afanas'ev and Stesmans, 2000), and MgO's barriers on GaN are 2.3 eV for holes and 0.1 for electrons, against a measured 1.2 and 2.8 (Supardan and colleagues, 2019)."], "quench_ps": 13.8, "partly_crystallised": false, "density_g_cm3": 3.847, "optical_permittivity_zz": 2.986, "gap_ev": {"r2scan": 3.887, "hse06": 4.874, "dielectric_dependent_pbe0": 6.416, "dielectric_dependent_pbe0_with_vibrations": 6.129}, "cations": {"Al": {"anions_around": 4.27, "median_bond_angstrom": 1.782}, "Nd": {"anions_around": 7.222, "median_bond_angstrom": 2.451}}, "largest_force_left_ev_angstrom": 0.026, "structure_from_learned_potential": {"lattice_angstrom": [[11.463, 0.0, 0.0], [0.0, 11.463, 0.0], [0.0, 0.0, 11.463]], "sites_fractional": [["Al", 0.7111, 0.1384, 0.4852], ["O", 0.294, 0.4467, 0.1853], ["O", 0.9129, 0.3342, 0.7261], ["O", 0.5965, 0.6998, 0.8472], ["O", 0.4623, 0.6419, 0.1595], ["O", 0.5656, 0.4576, 0.7917], ["Al", 0.8618, 0.5956, 0.9213], ["Al", 0.8866, 0.5052, 0.1896], ["O", 0.1566, 0.5978, 0.4858], ["Al", 0.3559, 0.9672, 0.7527], ["O", 0.2393, 0.8727, 0.06], ["O", 0.126, 0.0464, 0.9649], ["Al", 0.3361, 0.5681, 0.108], ["Nd", 0.6038, 0.5755, 0.0399], ["Nd", 0.0292, 0.8781, 0.9199], ["O", 0.7485, 0.2086, 0.8769], ["O", 0.8785, 0.4342, 0.9421], ["Nd", 0.8206, 0.8384, 0.1509], ["O", 0.9559, 0.2234, 0.975], ["O", 0.9888, 0.8642, 0.6874], ["Al", 0.1651, 0.0116, 0.4686], ["Al", 0.8488, 0.6039, 0.6374], ["O", 0.6733, 0.9611, 0.2175], ["O", 0.4288, 0.0744, 0.6766], ["Al", 0.876, 0.3019, 0.8651], ["Al", 0.829, 0.3237, 0.603], ["O", 0.0188, 0.7994, 0.1055], ["O", 0.9614, 0.069, 0.1802], ["O", 0.7959, 0.1131, 0.3504], ["O", 0.1646, 0.1961, 0.1135], ["O", 0.8145, 0.0001, 0.54], ["O", 0.4085, 0.9419, 0.8927], ["O", 0.1472, 0.3669, 0.9475], ["O", 0.9422, 0.5502, 0.3287], ["Al", 0.086, 0.1274, 0.2467], ["Al", 0.4174, 0.4844, 0.8246], ["O", 0.5398, 0.1689, 0.9691], ["O", 0.2016, 0.7236, 0.2869], ["O", 0.3569, 0.3455, 0.8072], ["Al", 0.887, 0.9982, 0.3978], ["Al", 0.352, 0.0675, 0.2833], ["O", 0.895, 0.2556, 0.4876], ["Al", 0.4371, 0.1007, 0.5256], ["O", 0.3136, 0.0542, 0.445], ["O", 0.1937, 0.9771, 0.7362], ["O", 0.8573, 0.8516, 0.3576], ["Al", 0.092, 0.6079, 0.785], ["Al", 0.7064, 0.8064, 0.879], ["O", 0.0213, 0.5892, 0.9161], ["O", 0.148, 0.2105, 0.8057], ["Al", 0.2227, 0.0252, 0.0871], ["Al", 0.4185, 0.698, 0.6317], ["Al", 0.845, 0.8923, 0.6465], ["Al", 0.6592, 0.2506, 0.0111], ["O", 0.8473, 0.7499, 0.906], ["Al", 0.0313, 0.4528, 0.9931], ["O", 0.4515, 0.9524, 0.2735], ["O", 0.2035, 0.0235, 0.2489], ["Al", 0.1394, 0.8463, 0.6684], ["Al", 0.8125, 0.5, 0.3947], ["Al", 0.7568, 0.2477, 0.28], ["O", 0.0183, 0.4512, 0.1402], ["Al", 0.8799, 0.1263, 0.0721], ["O", 0.837, 0.0059, 0.985], ["O", 0.4182, 0.2122, 0.2947], ["O", 0.3606, 0.7056, 0.4906], ["O", 0.7505, 0.9263, 0.7763], ["O", 0.947, 0.0734, 0.7759], ["O", 0.8152, 0.5965, 0.0845], ["O", 0.3718, 0.6049, 0.7472], ["O", 0.4603, 0.252, 0.5387], ["O", 0.8128, 0.4772, 0.5486], ["O", 0.3616, 0.087, 0.1125], ["O", 0.5755, 0.0526, 0.4654], ["O", 0.6542, 0.8229, 0.0213], ["O", 0.6172, 0.819, 0.4136], ["Al", 0.1097, 0.2024, 0.968], ["O", 0.7263, 0.6236, 0.3759], ["Nd", 0.5282, 0.9802, 0.0692], ["Al", 0.8125, 0.0584, 0.8422], ["Nd", 0.3476, 0.7516, 0.9055], ["O", 0.4041, 0.528, 0.9706], ["O", 0.562, 0.6425, 0.6095], ["Nd", 0.3849, 0.2872, 0.1017], ["Nd", 0.1383, 0.4583, 0.3159], ["O", 0.9983, 0.5956, 0.6619], ["O", 0.486, 0.4476, 0.3678], ["O", 0.6483, 0.2606, 0.3866], ["O", 0.1682, 0.8591, 0.5158], ["O", 0.7571, 0.2077, 0.1253], ["O", 0.7948, 0.401, 0.27], ["O", 0.1006, 0.3742, 0.5208], ["O", 0.0949, 0.2518, 0.3348], ["Al", 0.0894, 0.0974, 0.7223], ["Al", 0.1647, 0.7652, 0.1451], ["O", 0.5963, 0.3793, 0.0585], ["O", 0.1128, 0.1253, 0.5727], ["Nd", 0.5094, 0.6354, 0.3697], ["O", 0.1595, 0.7432, 0.7858], ["Al", 0.2055, 0.3506, 0.8046], ["O", 0.0343, 0.0381, 0.3912], ["Al", 0.7558, 0.7637, 0.4346], ["Al", 0.219, 0.7283, 0.4366], ["Al", 0.0452, 0.2372, 0.4798], ["Al", 0.6216, 0.5922, 0.7398], ["O", 0.706, 0.2275, 0.6181], ["O", 0.3663, 0.827, 0.6955], ["O", 0.7774, 0.5778, 0.7708], ["O", 0.1654, 0.4809, 0.7335], ["Al", 0.4989, 0.3022, 0.3967], ["Nd", 0.5373, 0.242, 0.7397], ["O", 0.2219, 0.6508, 0.0558], ["Al", 0.5857, 0.9493, 0.3442], ["Al", 0.1046, 0.5036, 0.5893], ["O", 0.8073, 0.7464, 0.5835]]}, "structure_after_r2scan": {"lattice_angstrom": [[11.515, 0.024, -0.069], [0.024, 11.242, 0.276], [-0.069, 0.276, 11.346]], "sites_fractional": [["Al", 0.7265, 0.1431, 0.4882], ["O", 0.2915, 0.4427, 0.1897], ["O", 0.9104, 0.3406, 0.7308], ["O", 0.6017, 0.6882, 0.8563], ["O", 0.4595, 0.6544, 0.161], ["O", 0.5689, 0.4481, 0.7957], ["Al", 0.8603, 0.5982, 0.9188], ["Al", 0.8902, 0.5133, 0.1875], ["O", 0.1608, 0.589, 0.4884], ["Al", 0.3576, 0.9654, 0.7525], ["O", 0.2575, 0.8751, 0.0883], ["O", 0.1286, 0.0346, 0.9655], ["Al", 0.3365, 0.5706, 0.1161], ["Nd", 0.6036, 0.5789, 0.0537], ["Nd", 0.0249, 0.8763, 0.9057], ["O", 0.7447, 0.2107, 0.8766], ["O", 0.8789, 0.4349, 0.9527], ["Nd", 0.8214, 0.8397, 0.1394], ["O", 0.9524, 0.2159, 0.9745], ["O", 0.9892, 0.8607, 0.6839], ["Al", 0.1741, 0.016, 0.4508], ["Al", 0.8484, 0.5984, 0.6339], ["O", 0.6701, 0.9633, 0.2083], ["O", 0.4386, 0.0753, 0.6831], ["Al", 0.8706, 0.3076, 0.8711], ["Al", 0.8265, 0.3207, 0.6083], ["O", 0.0221, 0.7996, 0.0963], ["O", 0.9504, 0.0529, 0.1906], ["O", 0.7876, 0.1178, 0.3408], ["O", 0.1482, 0.1787, 0.1157], ["O", 0.8166, 0.9973, 0.5276], ["O", 0.4061, 0.9312, 0.8958], ["O", 0.1441, 0.3601, 0.9515], ["O", 0.9379, 0.5523, 0.3305], ["Al", 0.0747, 0.1279, 0.2496], ["Al", 0.4249, 0.4786, 0.8362], ["O", 0.5389, 0.1576, 0.9711], ["O", 0.1993, 0.7035, 0.2846], ["O", 0.3602, 0.3391, 0.8294], ["Al", 0.8844, 0.0007, 0.3776], ["Al", 0.358, 0.0759, 0.2917], ["O", 0.8823, 0.2398, 0.4969], ["Al", 0.4496, 0.1062, 0.5298], ["O", 0.3259, 0.0597, 0.4538], ["O", 0.1958, 0.9739, 0.7345], ["O", 0.8587, 0.8509, 0.3442], ["Al", 0.0919, 0.6055, 0.7777], ["Al", 0.7027, 0.809, 0.8775], ["O", 0.0193, 0.5907, 0.909], ["O", 0.1487, 0.2082, 0.8048], ["Al", 0.2189, 0.0255, 0.098], ["Al", 0.4212, 0.697, 0.6317], ["Al", 0.8449, 0.8901, 0.6408], ["Al", 0.6537, 0.2452, 0.0102], ["O", 0.8461, 0.7557, 0.9005], ["Al", 0.0344, 0.4537, 0.9953], ["O", 0.4544, 0.9562, 0.2811], ["O", 0.2026, 0.0294, 0.2796], ["Al", 0.1388, 0.8483, 0.6607], ["Al", 0.8042, 0.5005, 0.3889], ["Al", 0.7492, 0.256, 0.2721], ["O", 0.0246, 0.4677, 0.1419], ["Al", 0.8747, 0.119, 0.0745], ["O", 0.8407, 0.001, 0.9815], ["O", 0.429, 0.2218, 0.2963], ["O", 0.3615, 0.7056, 0.489], ["O", 0.749, 0.9306, 0.7689], ["O", 0.9522, 0.0692, 0.7738], ["O", 0.8116, 0.6052, 0.0809], ["O", 0.376, 0.6, 0.7513], ["O", 0.4677, 0.2612, 0.5421], ["O", 0.807, 0.4748, 0.5456], ["O", 0.3542, 0.0962, 0.1228], ["O", 0.584, 0.0619, 0.4652], ["O", 0.6512, 0.8243, 0.0195], ["O", 0.6215, 0.8264, 0.418], ["Al", 0.1037, 0.1919, 0.9647], ["O", 0.7207, 0.6295, 0.3635], ["Nd", 0.5089, 0.9676, 0.0753], ["Al", 0.814, 0.0612, 0.8348], ["Nd", 0.3444, 0.7412, 0.8996], ["O", 0.4098, 0.5289, 0.9802], ["O", 0.5641, 0.6438, 0.6119], ["Nd", 0.393, 0.295, 0.1018], ["Nd", 0.1339, 0.4636, 0.3197], ["O", 0.9974, 0.5917, 0.6554], ["O", 0.4949, 0.4634, 0.3616], ["O", 0.6572, 0.2775, 0.3918], ["O", 0.1692, 0.858, 0.5067], ["O", 0.7588, 0.2104, 0.121], ["O", 0.7934, 0.4079, 0.2596], ["O", 0.0811, 0.3679, 0.5156], ["O", 0.0739, 0.2614, 0.3236], ["Al", 0.0937, 0.0983, 0.7162], ["Al", 0.1656, 0.7615, 0.1421], ["O", 0.5881, 0.3727, 0.0618], ["O", 0.1212, 0.1257, 0.5662], ["Nd", 0.5096, 0.6548, 0.3686], ["O", 0.1626, 0.7406, 0.7816], ["Al", 0.2102, 0.3472, 0.8121], ["O", 0.0265, 0.052, 0.398], ["Al", 0.7582, 0.7658, 0.4279], ["Al", 0.2189, 0.7231, 0.4349], ["Al", 0.0321, 0.2263, 0.4717], ["Al", 0.6251, 0.5874, 0.7436], ["O", 0.7076, 0.2192, 0.6299], ["O", 0.3714, 0.8261, 0.6943], ["O", 0.7802, 0.5752, 0.7707], ["O", 0.1666, 0.4763, 0.7321], ["Al", 0.5075, 0.3153, 0.3981], ["Nd", 0.5406, 0.2406, 0.7427], ["O", 0.2231, 0.6519, 0.0486], ["Al", 0.5936, 0.9617, 0.3438], ["Al", 0.098, 0.4926, 0.5888], ["O", 0.8095, 0.7445, 0.5779]]}, "run_times": ["r²SCAN and HSE06 on the channel's crystal in our DFT code (8 atoms): 8 s on 16 vCPUs (Intel Xeon).", "melt and quench of the insulator on the channel with PET-MAD, 10 runs (290 atoms): 1,314 to 1,888 s each on 16 vCPUs (AMD EPYC).", "r²SCAN relaxation of the stack in our DFT code, 10 runs (386 atoms): 191 to 521 s each on 16 vCPUs (AMD EPYC).", "melt, quench and vibrations of the glass with PET-MAD, on its energy's gradient, 6 runs (115 atoms): 3,627 to 3,780 s each on 4 vCPUs (AMD EPYC).", "r²SCAN relaxation of the glass in our DFT code, 6 runs (115 atoms): 89 to 259 s each on 16 vCPUs (AMD EPYC, Intel Xeon).", "levels of the glass in our DFT code, once with HSE06 and twice with dielectric-dependent PBE0, 6 runs (115 atoms): 187 to 469 s each on 16 vCPUs (AMD EPYC, Intel Xeon)."]}